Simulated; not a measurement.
{"formula": "MgGa2SnO6", "space_group": "R3", "property": "band gap under pressure", "method": {"name": "r²SCAN, from cells of slightly less and more volume with the shape and atoms relaxed, at 0 K", "program": "dft", "known_error": "In our tests of r²SCAN on nine mostly stiff crystals without moments, the gap's dE/d ln V was on average 1.0 eV from the measured one and its dE/dP 7 meV per GPa, though a soft crystal's error per GPa can be many times that."}, "notes": ["The slopes leave out spin–orbit coupling, which can change them.", "The remaining notes are on the crystal's structure and ground state.", "The gap in r²SCAN is typically 20 to 30% too narrow, by our tests."], "structure": {"cell": {"a": 5.12, "c": 13.753}, "sites": [["Mg", "3a", 0, 0, 0], ["Ga", "3a", 0, 0, 0.2129], ["Ga", "3a", 0, 0, 0.7105], ["Sn", "3a", 0, 0, 0.5014], ["O", "9b", 0.0378, 0.3553, 0.7733], ["O", "9b", 0.0427, 0.6855, 0.2727]], "relaxed_in": "r²SCAN", "starting_structure": "a calculated one from the Alexandria database"}, "values": {"gap_slope_with_pressure_meV_per_GPa": 43.4, "gap_slope_with_log_volume_eV": -8.32, "least_direct_gap_slope_with_log_volume_eV": -8.65, "hydrostatic_bulk_modulus_GPa": 192}, "ground_state": {"method": "r²SCAN", "program": "dft", "energy_above_hull_meV_per_atom": 59, "band_gap_eV": 3.28, "band_gap_with_spin_orbit_eV": 3.28, "magnetic_order": "none"}, "notes_on_the_results": {"notes": ["With 2% less and more volume (steps of 0.02 in ln V), and the shape and atoms relaxed, the pressure changes by +4.01 and −3.66 GPa, which is a bulk modulus of 192 GPa. Each 1% of volume changes a by 0.29% and c by 0.41%.", "The r²SCAN gap changes by +167 meV when squeezed and by −166 meV when stretched, so dE/d ln V is −8.32 eV and dE/dP is 43.4 meV per GPa.", "The least direct gap changes by +174 meV when squeezed and by −172 meV when stretched, so its dE/d ln V is −8.65 eV and its dE/dP is 45.1 meV per GPa."]}, "run_times": {"this_property": ["r²SCAN relaxation in a fixed cell, 5 runs (10 atoms, 432 k-points): from 12 s (3 steps) to 16 s (5 steps) on 16 vCPUs (AMD EPYC), summing to 69 s.", "r²SCAN single point with band energies, 3 runs (10 atoms, 98 k-points, bands at 41 k-points): 12 s each on 4 vCPUs (AMD EPYC), summing to 36 s.", "Together these used 21 vCPU-minutes."]}}